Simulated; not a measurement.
{"formula": "TlHg3Sb2Br3", "space_group": "Pbcm", "property": "effective masses", "method": {"name": "r²SCAN+rVV10 without spin–orbit coupling or phonons, as the bare bands' conductivity masses, averaged over each edge's carriers at 300 K", "program": "The DFT code and BoltzTraP2 26.3.1", "known_error": "In our tests against HSE06 with spin–orbit coupling, r²SCAN's mean masses were 8% off for the electrons of 12 semiconductors and 13% off for the holes of nine, which were mostly too light."}, "notes": ["A carrier's mass is the harmonic mean over directions.", "The distance to the next band is the least at one k-point, among the states within 0.1 eV of the edge.", "Spin–orbit coupling on its heavy atoms can change the masses markedly.", "Coordinates of k are in the reciprocal axes of the conventional cell.", "The remaining notes are on the crystal's structure and ground state.", "Without spin–orbit coupling, the gap in r²SCAN+rVV10 of a halide of Tl or Pb is typically about 10% too narrow."], "values": {"electron_mass_mₑ": 0.28, "electron_masses_by_direction_mₑ": {"along a": 0.22, "along c": 0.23, "along b": 0.55}, "electron_density_of_states_mass_mₑ": 0.47, "effective_density_of_conduction_states_at_300_K_per_cm3": 8.1e+18, "conduction_bottom_at": "near k = (0.22, 0, 0)", "distance_to_the_next_conduction_band_eV": 0.73, "hole_mass_mₑ": 0.34, "hole_masses_by_direction_mₑ": {"along b": 0.25, "along c": 0.26, "along a": 1.1}, "hole_density_of_states_mass_mₑ": 0.4, "effective_density_of_valence_states_at_300_K_per_cm3": 6.4e+18, "valence_top_at": "Γ", "distance_to_the_next_valence_band_eV": 0.41}, "structure": {"cell": {"a": 6.626, "b": 13.177, "c": 13.145}, "sites": [["Tl", "4d", 0.0088, 0.2465, 0.25], ["Hg", "4a", 0, 0, 0], ["Hg", "4c", 0.4625, 0.25, 0], ["Hg", "4d", 0.4612, 0.4866, 0.25], ["Sb", "8e", 0.3704, 0.0597, 0.5563], ["Br", "4c", 0.8987, 0.25, 0], ["Br", "4d", 0.1023, 0.9954, 0.25], ["Br", "4d", 0.4625, 0.7057, 0.25]], "relaxed_in": "r²SCAN+rVV10", "starting_structure": "a measured one from the Crystallography Open Database"}, "ground_state": {"method": "r²SCAN+rVV10", "program": "dft", "energy_above_hull_meV_per_atom": 0, "magnetic_order": "none"}, "run_times": {"this_property": ["r²SCAN+rVV10 single point with band energies, 7 runs (36 atoms, 8 k-points): from 13 s (bands at 1 k-point) to 3.4 min (bands at 320 k-points) on 16 vCPUs (AMD EPYC), summing to 13 min.", "BoltzTraP2, band interpolation and Boltzmann transport (36 atoms, 7 bands, 574 irreducible k-points): 7 s on 4 vCPUs (AMD EPYC).", "Together these used 3.4 vCPU-hours."]}}